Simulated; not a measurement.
{"formula": "Pb5AuCl12", "space_group": "C2/m", "property": "Mössbauer parameters", "of": {"nucleus": "197Au"}, "method": {"name": "r²SCAN+rVV10", "program": "dft", "known_error": "Those of linear gold(I) were 11 to 38% too small, and those of square-planar gold(III) up to 1.9 mm/s off, most of all where the measured one is near zero. These runs use the DFT code's usual PAW data, as the ground state did."}, "notes": ["The hyperfine field rests on the calculated magnetic order, leaves out its orbital and dipolar parts, which can be as large, and isn't given as a value. It has hardly been tested at this nucleus, and may be several times off.", "Spin–orbit coupling is left out, which can move the gradients at and beside Pb and Au. In our tests it moved some heavy elements' by next to nothing, and Bi's in Bi₂Se₃ by over half.", "The gradients are those of the magnetic state, whose order, uneven filling of the orbitals or slight distortion can give a site a gradient or an asymmetry that the structure's symmetry forbids.", "The line was fitted to shifts from −1.47 to +2.45 mm/s, so one outside that range may be further off.", "The remaining notes are on the crystal's structure and ground state.", "Without a U, the gap in r²SCAN+rVV10 of a compound with moments on an open d shell can be several times too narrow.", "r²SCAN+rVV10 can choose the wrong magnetic order, or give one to a crystal that really has none."], "caution": "The crystal's structure or ground state is in some doubt; see the notes after the results.", "structure": {"cell": {"a": 7.684, "b": 12.871, "c": 11.23, "beta": 106.75}, "sites": [["Pb", "2a", 0, 0, 0], ["Pb", "4g", 0, 0.3349, 0], ["Pb", "4h", 0, 0.1582, 0.5], ["Au", "2d", 0, 0.5, 0.5], ["Cl", "4i", 0.1869, 0, 0.6465], ["Cl", "4i", 0.3816, 0, 0.1328], ["Cl", "8j", 0.1112, 0.171, 0.8634], ["Cl", "8j", 0.2042, 0.3635, 0.6137]], "relaxed_in": "r²SCAN+rVV10", "starting_structure": "a calculated one from the Alexandria database"}, "values": {"sites": {"Au": {"isomer_shift_mm_per_s": null, "quadrupole_splitting_mm_per_s": 0.49, "Vzz_1e21_V_per_m2": 4.49, "asymmetry": 0.39, "Vzz_axis": "at 81° to its shortest bond (to Cl)", "contact_hyperfine_field_T": null}}}, "ground_state": {"method": "r²SCAN+rVV10", "program": "dft", "energy_above_hull_meV_per_atom": 101, "magnetic_order": "antiferromagnetic", "kind_of_order_is_decided_in_this_method": false}, "notes_on_the_results": {"notes": ["The parameters are for atoms at rest. Velocities are for the γ ray of 77.3 keV. The splitting has the sign of eQVzz, for the ground level's tabulated quadrupole moment Q of +547 mb (Stone, IAEA, INDC(NDS)-0833, 2021).", "At Au the isomer shift comes out as −2.87 mm/s.", "At Au the calculation gives a contact hyperfine field of size 118.7 T.", "By Löwdin's projections in the DFT code, Au's d orbitals hold 9.47 electrons, and dxy + dx²−y² − (dxz + dyz)/2 − dz² is −0.38, with z along the axis of Vzz. These counts move charge from anions to cations, so they compare only between sites with like neighbours, and to about 0.03 electron. A positive imbalance makes Vzz more positive, but uneven p orbitals, which aren't counted, often outweigh it.", "The isomer shift is against a source in Pt, from the density at the nucleus by a straight line that is fitted to the measured shifts of 12 sites. It misses those by nearly a fifth of their range, so the shift isn't given as a value.", "The remaining notes are on the crystal's structure and ground state.", "The crystal's relaxation moved far from the starting structure.", "The magnetic order is undecided, since the lowest states are too close to rank with confidence. The spins lie 7.5 Å or more apart and hardly couple, so they would be paramagnetic at all but the lowest temperatures.", "The gap depends on the order: in r²SCAN+rVV10 and on the same k-points, another state, with a net moment of 1.0 μB per formula unit, has a gap that is 0.09 eV narrower.", "The ground state's band edges weren't searched for again with spin–orbit coupling, so its gap with that may be too wide."]}, "run_times": {"this_property": ["r²SCAN+rVV10 single point with electric field gradients (36 atoms, 48 k-points, spin-polarised): 52 s on 16 vCPUs (Intel Xeon).", "r²SCAN+rVV10 single point (36 atoms, 48 k-points, spin-polarised): 2.7 min on 16 vCPUs (Intel Xeon).", "Together these used 57 vCPU-minutes."]}}